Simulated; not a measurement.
{"formula": "Sr4PdTi3O12", "space_group": "P-1", "property": "refractive index and optical absorption", "method": {"name": "r²SCAN by independent particles, moved to HSE06's gap, without excitons, local fields, phonons or spin–orbit coupling", "program": "dft", "known_error": "In our tests on 54 crystals with direct gaps over 1.2 eV, it missed the refractive index measured below the gap by 3% on average, while Abbe numbers were about a quarter too high, and absorption near the edge was often only half the measured."}, "notes": ["The onsets share the error of HSE06's gap. We have no test on such crystals, and in our tests on nine compounds of Pd, Pt or Ir without moments, none an oxide, fluoride or chloride, HSE06 missed the measured gap by 0.3 eV on average, either way.", "Coordinates of k are in the reciprocal axes of the conventional cell.", "The remaining notes are on the crystal's structure and ground state.", "In our tests on compounds of Rh, Ir, Pd, Pt or Au with oxygen or a halogen, the gap in r²SCAN was typically 30 to 50% narrower than HSE06's, which may itself be too wide."], "values": {"refractive_index_at_long_wavelengths": 2.39, "electronic_permittivity": 5.7, "refractive_index_at_589_nm": 2.56, "refractive_index_at_589_nm_by_polarisation": {"along c": 2.52, "at 31° from a": 2.58, "at 31° from b": 2.58}, "birefringence_at_long_wavelengths": 0.025, "birefringence_at_589_nm": 0.063, "abbe_number": null, "onset_of_direct_absorption_at_1_per_μm_eV": 2.59, "onset_above_band_gap_eV": 0.34, "onset_of_direct_absorption_at_10_per_μm_eV": 3.07, "direct_absorption_at_589_nm_per_μm": 0, "efficiency_of_an_ideal_solar_cell_0.5_μm_thick_by_direct_absorption_percent": 9.9}, "structure": {"cell": {"a": 5.515, "b": 5.515, "c": 7.85, "alpha": 90, "beta": 90.06, "gamma": 90}, "sites": [["Sr", "2i", 0.0004, 0.4999, 0.7481], ["Sr", "2i", 0.4995, 0.9997, 0.2519], ["Pd", "1a", 0, 0, 0], ["Ti", "1b", 0, 0, 0.5], ["Ti", "1e", 0.5, 0.5, 0], ["Ti", "1h", 0.5, 0.5, 0.5], ["O", "2i", -0.0001, 0.9955, 0.2528], ["O", "2i", 0.2205, 0.2853, 0.002], ["O", "2i", 0.2339, 0.7337, 0.5018], ["O", "2i", 0.2663, 0.2339, 0.4982], ["O", "2i", 0.2853, 0.7795, 0.9979], ["O", "2i", 0.5, 0.4963, 0.7497]], "relaxed_in": "r²SCAN", "starting_structure": "a guess, made by putting other elements into another crystal's structure, and relaxing or resizing it with learned potentials"}, "ground_state": {"method": "r²SCAN", "program": "dft", "energy_above_hull_meV_per_atom": 0, "magnetic_order": "none"}, "notes_on_the_results": {"notes": ["Every transition is moved up by 1.06 eV, which makes the least direct gap 2.25 eV, as in HSE06. That is also its band gap.", "The transition across r²SCAN's least direct gap, at the zone-boundary point k = (0, 0, 0.5), is forbidden or nearly so: its Kane energy 2|p|²/m is under 0.01 eV. The first transition at that point whose mean Kane energy is 1 eV or more lies 0.85 eV higher.", "Direct absorption that is under 1 per μm, but can still matter in a thick piece, begins at the least direct gap of 2.25 eV.", "Some polarisation reaches 1 per μm at 2.55 eV, and at 2.74 eV all of them do, a spread of 0.19 eV. The first polarisation lies at 34° from b and the last along c, 89° apart.", "Up to 9 eV, the mean ε₂, smoothed, has peaks of 3.8 at 3.2 eV, 7.1 at 4.6 eV and 8.9 at 5.8 eV.", "The mean index rises by 0.2177 from 656 to 486 nm, for an Abbe number of 7.2, which doesn't count, since the crystal absorbs at or near those wavelengths.", "Sunlight (AM1.5G) offers 9.7 mA/cm² above the band gap of 2.25 eV, of which a film 500 nm thick on a mirror, with no reflection at its front, absorbs 5.5. With only the radiative loss of a perfect absorber with that gap, a film's efficiency would be 9.9%.", "The remaining notes are on the crystal's structure and ground state.", "The crystal's structure is within 0.1 Å of space group P4/m."]}, "run_times": {"this_property": ["HSE06 single point with band energies (20 atoms, 64 k-points, bands at 2 k-points): 55 s on 16 vCPUs (AMD EPYC).", "r²SCAN single point with independent-particle optics (20 atoms, 64 k-points, 95 empty bands): 24 min on 4 vCPUs (AMD EPYC).", "r²SCAN single point with independent-particle optics (20 atoms, 64 k-points, 1 k-point for the optics, 66 empty bands): 16 s on 16 vCPUs (AMD EPYC).", "Together these used 1.9 vCPU-hours."]}}